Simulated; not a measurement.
{"formula": "CaNi5Ga7", "space_group": "Imm2", "property": "plasma frequency and Fermi velocity", "method": {"name": "r²SCAN", "program": "The DFT code and BoltzTraP2 26.3.1", "known_error": "In our tests on 28 metals, its plasma frequencies missed the measured ones by 13% in the median and were mostly too high, most of all in the magnets Fe and FeSn, at 1.7 and 2.6 times the measured."}, "notes": ["BoltzTraP2 interpolated the bands from 4508 irreducible k-points. The sums over the Fermi surface are at 300 K, without spin–orbit coupling. The plasma frequency is Drude's, unscreened. All electrons are taken to have one mean free path λ, which isn't calculated. Correlations that make electrons heavier are left out."], "structure": {"cell": {"a": 5.036, "b": 8.581, "c": 8.35}, "sites": [["Ca", "2a", 0, 0, 0], ["Ni", "2b", 0, 0.5, 0.2682], ["Ni", "8e", 0.2461, 0.2591, 0.7523], ["Ga", "2a", 0, 0, 0.3536], ["Ga", "2a", 0, 0, 0.6622], ["Ga", "2b", 0, 0.5, 0.7373], ["Ga", "4d", 0, 0.2975, 0.4908], ["Ga", "4d", 0, 0.3428, 0.02]], "relaxed_in": "r²SCAN", "starting_structure": "a calculated one from the Alexandria database"}, "values": {"plasma_frequency_eV": 3.43, "rms_fermi_velocity_1e5_m_per_s": 3.62, "resistivity_times_mean_free_path_1e-16_ohm_m2": 16.6, "lowest_plasma_frequency_eV": 3.07, "highest_plasma_frequency_eV": 3.94, "resistivity_times_mean_free_path_along_best_axis_1e-16_ohm_m2": 14.1, "resistivity_times_mean_free_path_along_worst_axis_1e-16_ohm_m2": 19.1}, "ground_state": {"method": "r²SCAN", "program": "dft", "energy_above_hull_meV_per_atom": 59, "magnetic_order": "none"}, "notes_on_the_results": {"notes": ["The plasma frequency is 3.94 eV along c, 3.23 along a and 3.07 along b, with a root mean square of 3.43. On their own k-mesh, these sums have 0.48 states per eV and atom at the Fermi level.", "The resistivity times λ is 14.1 × 10⁻¹⁶ Ω m² along c, 17.4 along b and 19.1 along a, with a harmonic mean of 16.6."]}, "run_times": {"this_property": ["r²SCAN single point with band energies, 13 runs (13 atoms, 256 k-points): from 17 s (bands at 72 k-points) to 1.7 min (bands at 1,127 k-points) on 16 vCPUs (AMD EPYC), summing to 12 min.", "BoltzTraP2, band interpolation and Boltzmann transport, 4 runs (13 atoms, 6 bands): from 4 s (72 irreducible k-points) to 14 s (1,408 irreducible k-points) on 4 vCPUs (AMD EPYC), summing to 28 s.", "BoltzTraP2, band interpolation and Boltzmann transport (13 atoms, 6 bands, 4,508 irreducible k-points): 65 s on 32 vCPUs (AMD EPYC).", "Together these used 3.9 vCPU-hours."]}}